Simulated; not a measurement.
{"formula": "SrIn5Ga2", "space_group": "Immm", "property": "electric field gradients and quadrupole couplings", "method": {"name": "r²SCAN", "program": "dft", "known_error": "In our tests on 74 crystals, 83 quadrupole couplings of various elements lay typically 10% from the measured ones, and within 25% four times in five, though small ones can be far off."}, "notes": ["The gradients are for atoms at rest. Vzz is the tensor's principal value of largest size. A coupling is the size of eQVzz/h, for the isotope's tabulated quadrupole moment Q (Stone, IAEA, INDC(NDS)-0833, 2021). A site's number counts its element's sites in the structure's order.", "Spin–orbit coupling is left out, which can move the gradients at and beside In. In our tests it moved some heavy elements' by next to nothing, and Bi's in Bi₂Se₃ by over half.", "At Sr, In1 and In2, a coarser mesh of k-points may change the gradient by up to a quarter, or by 0.04 × 10²¹ V/m² where it is small."], "values": {"sites": {"Sr": {"Vzz_1e21_V_per_m2": 4.13, "asymmetry": 0.04, "isotope": "87Sr", "quadrupole_coupling_size_MHz": 30.5, "highest_NQR_line_MHz": 5.08}, "In1": {"Vzz_1e21_V_per_m2": -17.5, "asymmetry": 0.13, "isotope": "115In", "quadrupole_coupling_size_MHz": 327, "highest_NQR_line_MHz": 54.5}, "In2": {"Vzz_1e21_V_per_m2": -3.98, "asymmetry": 0.13, "isotope": "115In", "quadrupole_coupling_size_MHz": 74.3, "highest_NQR_line_MHz": 12.4}, "Ga": {"Vzz_1e21_V_per_m2": -3.92, "asymmetry": 0.03, "Vzz_axis": "along c (towards a neighbouring In)", "isotope": "69Ga", "quadrupole_coupling_size_MHz": 16.2, "highest_NQR_line_MHz": 8.1}}}, "structure": {"cell": {"a": 4.517, "b": 9.175, "c": 10.106}, "sites": [["Sr", "2a", 0, 0, 0], ["In", "2d", 0.5, 0, 0.5], ["In", "8l", 0, 0.1965, 0.3474], ["Ga", "4j", 0.5, 0, 0.2351]], "relaxed_in": "r²SCAN", "starting_structure": "a calculated one from the Alexandria database"}, "ground_state": {"method": "r²SCAN", "program": "dft", "energy_above_hull_meV_per_atom": 83, "magnetic_order": "none"}, "notes_on_the_results": {"notes": ["By Löwdin's projections, Ga's p orbital along the axis of Vzz holds 0.77 electrons, and the two across it 0.68 each on average. These counts move charge from anions to cations, so they compare only between sites with like neighbours, and to about 0.03 electron. In our tests an imbalance of under 0.2 electron followed the gradient poorly."]}, "run_times": {"this_property": ["r²SCAN single point with electric field gradients, 2 runs (8 atoms): 10 s (1,029 k-points) and 21 s (2,160 k-points) on 16 vCPUs (AMD EPYC).", "r²SCAN single point (8 atoms, 432 k-points): 22 s on 4 vCPUs (Intel Xeon).", "Together these used 9.7 vCPU-minutes."]}}